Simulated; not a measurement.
{"formula": "Y2TiPt9", "space_group": "P4/mmm", "property": "electric field gradients and quadrupole couplings", "method": {"name": "r²SCAN", "program": "dft", "known_error": "These runs use's own PAW data, which differ from the ground state's."}, "notes": ["The gradients are for atoms at rest. Vzz is the tensor's principal value of largest size. A coupling is the size of eQVzz/h, for the isotope's tabulated quadrupole moment Q (Stone, IAEA, INDC(NDS)-0833, 2021). A site's number counts its element's sites in the structure's order.", "Spin–orbit coupling is left out, which can move the gradients at and beside Pt. In our tests it moved some heavy elements' by next to nothing, and Bi's in Bi₂Se₃ by over half."], "caution": "Some of these results are doubtful; see the notes after them.", "structure": {"cell": {"a": 4.04, "c": 12.109}, "sites": [["Y", "2g", 0, 0, 0.3298], ["Ti", "1a", 0, 0, 0], ["Pt", "1c", 0.5, 0.5, 0], ["Pt", "2e", 0, 0.5, 0.5], ["Pt", "2h", 0.5, 0.5, 0.3263], ["Pt", "4i", 0, 0.5, 0.1527]], "relaxed_in": "r²SCAN", "starting_structure": "a guess, made by putting other elements into a known structure and scaling its cell"}, "values": {"sites": {"Y": {"Vzz_1e21_V_per_m2": 0.65, "asymmetry": 0.0}, "Ti": {"Vzz_1e21_V_per_m2": -1.1, "asymmetry": 0.0, "isotope": "49Ti", "quadrupole_coupling_size_MHz": 6.58, "highest_NQR_line_MHz": 1.41}, "Pt1": {"Vzz_1e21_V_per_m2": -4.54, "asymmetry": 0.0, "Vzz_axis": "along c"}, "Pt2": {"Vzz_1e21_V_per_m2": -10.2, "asymmetry": 0.06, "Vzz_axis": "at right angles to c"}, "Pt3": {"Vzz_1e21_V_per_m2": -11.8, "asymmetry": 0.0, "Vzz_axis": "along c"}, "Pt4": {"Vzz_1e21_V_per_m2": -7.82, "asymmetry": 0.05, "Vzz_axis": "at right angles to c"}}}, "ground_state": {"method": "r²SCAN", "program": "dft", "energy_above_hull_meV_per_atom": 1, "magnetic_order": "none"}, "notes_on_the_results": {"notes": ["At Pt1, a coarser mesh of k-points changes the gradient by 9%.", "By Löwdin's projections in the DFT code, Pt2's d orbitals hold 9.01 electrons, and dxy + dx²−y² − (dxz + dyz)/2 − dz² is +0.05, with z along the axis of Vzz; Pt3's d orbitals hold 9.02 electrons, and dxy + dx²−y² − (dxz + dyz)/2 − dz² is +0.06, with z along the axis of Vzz; Pt4's d orbitals hold 8.98 electrons, and dxy + dx²−y² − (dxz + dyz)/2 − dz² is +0.04, with z along the axis of Vzz. These counts move charge from anions to cations, so they compare only between sites with like neighbours, and to about 0.03 electron. A positive imbalance makes Vzz more positive, but uneven p orbitals, which aren't counted, often outweigh it.", "The gradient at Pt1, Pt2, Pt3 and Pt4 is what is left of large parts that cancel.", "At Y and Ti, a coarser mesh of k-points may change the gradient by up to a quarter, or by 0.04 × 10²¹ V/m² where it is small.", "We haven't compared a gradient at Pt1, Pt2, Pt3 and Pt4 with measurement, so the known error doesn't cover it."]}, "run_times": {"this_property": ["r²SCAN single point with electric field gradients (12 atoms, 968 k-points): 1.7 min on 4 vCPUs (Intel Xeon).", "r²SCAN single point with electric field gradients on a coarser k-mesh as a check (12 atoms, 432 k-points): 22 s on 4 vCPUs (Intel Xeon).", "r²SCAN single point (12 atoms, 432 k-points): 59 s on 4 vCPUs (Intel Xeon).", "Together these used 12 vCPU-minutes."]}}